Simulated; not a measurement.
{"material": "amorphous Ge₁₂Sb₁₁Te₇₂Se₅", "nominal_atomic_percent": {"Ge": 12.0, "Sb": 11.0, "Se": 5.0, "Te": 72.0}, "how_its_cells_were_made": "A learned potential (a NEP) cooled 6 melts of about 100 atoms (starting temperature 1200 K) at 0.7 K/ps, under 0.3 GPa, and another, PET-MAD, annealed them. VASP, in r²SCAN+rVV10 without spin, then relaxed each glass's atoms and volume at 0 K. The melts were cooled under a load, which was chosen to bring six trial glasses near their measured densities. So fast a quench leaves more disorder than a real glass has, and the composition may really crystallise or unmix.", "cells": 6, "density": {"method": "The volume that VASP's r²SCAN+rVV10 gave after the learned potential's quench.", "known_error": "It was about 4% under the measured density in 32 chalcogenide glasses and films.", "g_per_cm3": 5.62}, "thermal_conductivity": {"method": "Calculated by the harmonic theory of Allen and Feldman, in r²SCAN+rVV10 without spin, by our plane-wave PAW DFT code. That relaxed each cell's atoms again at its volume, to 0.003 eV/Å, and found its force constants by perturbation theory, at 300 eV and Γ. They were interpolated to 4×4×4 wavevectors, with the long-ranged forces of the Born charges. Those forces are left out in cells 1, 2, 4, 5 and 6, where the filled and empty levels at that k-point, which may be a defect's, lie within 0.5 eV, and the levels there are smeared by 0.05 eV. A mode's diffusivity sums its couplings to the others by the heat flux, and we gave that sum's delta function a Gaussian's standard deviation of 0.26 to 0.28 meV, which is four spacings of the lower half of the modes. The modes have Bose–Einstein statistics, and the structure is frozen at every temperature. Anharmonicity, the long free paths of sound waves, any electrons' heat and a film's interfaces are left out.", "known_error": "It usually reads low, and it failed its check on changes. For about 35 chalcogenide glasses and films at room temperature, it gave a median of about 0.75 of the measured value, and 0.6 to 1.15 for eight in ten. Most bulk selenides read about 0.7, as did Ge₂Sb₂Te₅, the best-measured film, while one laboratory's films and two Te-rich glasses mostly read high. It followed the changes among bulk Ge–Ga–Se glasses, but among like tellurides it did worse than assuming none. Other temperatures are unchecked, and many such glasses soften or crystallise below 600 K.", "numerical_tests": "In tests on about ten chalcogenide cells, another k-point moved the value at 300 K by up to 4%, and the recommended 500 eV by about 1% at most. Leaving out the Born charges' forces lowered it by 2 to 6%. VASP's force constants, with our own sum, gave 7% more in one cell. Twice the atoms moved GeSe₂'s by −1 ± 3%.", "cautions": ["Some of these results are doubtful; see the notes after them."], "at_300_k_w_per_m_k": 0.139, "its_standard_error_over_the_cells": 0.003, "by_cell_at_300_k_w_per_m_k": {"1": 0.13, "2": 0.147, "3": 0.14, "4": 0.133, "5": 0.137, "6": 0.146}, "thermal_diffusivity_at_300_k_mm2_per_s": 0.12, "by_temperature_w_per_m_k": {"100 K": 0.132, "150 K": 0.136, "200 K": 0.138, "250 K": 0.138, "300 K": 0.139, "400 K": 0.139, "500 K": 0.139, "600 K": 0.14}, "notes_on_the_results": {"cautions": ["In cells 5 and 6, some interpolated modes away from Γ are imaginary, and are left out."]}}, "minimum_thermal_conductivity": {"method": "Cahill and Pohl's formula, for comparison, with the speeds of sound from Voigt's averages of VASP's r²SCAN+rVV10 elastic constants. For those a learned potential proposed how the ions follow a strain.", "known_error": "It reads high. For about 35 chalcogenides, the value at 300 K was a median 1.3 times the measured one, and 1.1 to 2.1 for eight in ten. Such cells' Young's moduli average about 14% under the measured ones, so the speeds are probably a little low.", "longitudinal_and_transverse_speeds_km_per_s": [2.2, 1.2], "at_300_k_w_per_m_k": 0.24, "at_high_temperature_w_per_m_k": 0.24}, "thermodynamics": {"method": "Our harmonic sums over the same r²SCAN+rVV10 modes of our DFT code, at constant volume.", "known_error": "They weren't checked against measurements. They leave out anharmonicity, expansion, the glass transition and the configurational entropy.", "heat_capacity_j_per_g_k": {"100 K": 0.175, "150 K": 0.193, "200 K": 0.2, "250 K": 0.204, "300 K": 0.206, "400 K": 0.208, "500 K": 0.21, "600 K": 0.21}, "vibrational_entropy_at_300_k_j_per_k_and_mole_of_atoms": 49.5, "zero_point_energy_mev_per_atom": 18.1}, "vibrations": {"method": "Our sums over the same harmonic r²SCAN+rVV10 modes and Allen–Feldman diffusivities of our DFT code, with the cells pooled. A participation ratio is 1 where all atoms share a mode's energy equally.", "known_error": "They weren't checked against measurements. In four cells of various glasses, VASP's wavenumbers agreed within about 5 cm⁻¹ (root mean square). So small a cell describes the lowest band poorly, and overstates a localised mode's participation ratio.", "columns": ["per cent of the modes", "their mean diffusivity in mm²/s", "per cent of the conductivity at 300 K", "their mean participation ratio at Γ", "per cent of the infrared intensity at Γ, by the Born charges of cell 3"], "by_wavenumber_per_cm": {"0 to 20": [3.7, 0.472, 14.9, 0.43, 1.5], "20 to 40": [12.8, 0.259, 28.4, 0.48, 4.7], "40 to 60": [16.7, 0.179, 25.5, 0.48, 11.3], "60 to 80": [16.2, 0.123, 16.8, 0.44, 13.0], "80 to 100": [10.4, 0.072, 6.3, 0.29, 12.1], "100 to 120": [6.2, 0.042, 2.2, 0.16, 5.9], "120 to 140": [8.2, 0.038, 2.6, 0.19, 21.5], "140 to 160": [9.4, 0.03, 2.3, 0.17, 7.9], "160 to 180": [6.7, 0.015, 0.8, 0.1, 3.9], "180 to 200": [2.3, 0.003, 0.1, 0.04, 2.9], "200 to 220": [3.6, 0.004, 0.1, 0.04, 7.2], "220 to 240": [2.4, 0.003, 0.1, 0.04, 3.9], "240 to 260": [0.6, 0.0, 0.0, 0.03, 2.0], "260 to 280": [0.8, 0.0, 0.0, 0.03, 1.1], "280 to 300": [0.2, 0.001, 0.0, 0.03, 1.2]}}, "run_times": ["r²SCAN+rVV10 relaxation, perturbation theory and Allen–Feldman sums in our DFT code, 5 runs (97 to 102 atoms): 2,993 to 3,600 s each on 16 vCPUs (AMD EPYC).", "r²SCAN+rVV10 relaxation, perturbation theory with a field and Allen–Feldman sums in our DFT code (98 atoms): 3,215 s on 16 vCPUs (AMD EPYC)."]}